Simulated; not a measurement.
{"formula": "SrPd9Pt3", "space_group": "C2/m", "property": "plasma frequency and Fermi velocity", "method": {"name": "r²SCAN", "program": "The DFT code and BoltzTraP2 26.3.1", "known_error": "In our tests on 28 metals, its plasma frequencies missed the measured ones by 13% in the median and were mostly too high, most of all in the magnets Fe and FeSn, at 1.7 and 2.6 times the measured."}, "notes": ["BoltzTraP2 interpolated the bands from 16329 irreducible k-points. The sums over the Fermi surface are at 300 K, without spin–orbit coupling. The plasma frequency is Drude's, unscreened. All electrons are taken to have one mean free path λ, which isn't calculated. Correlations that make electrons heavier are left out."], "structure": {"cell": {"a": 5.268, "b": 12.868, "c": 6.938, "beta": 112.05}, "sites": [["Sr", "2a", 0, 0, 0], ["Pd", "2d", 0, 0.5, 0.5], ["Pd", "8j", 0.1121, 0.3882, 0.224], ["Pd", "8j", 0.171, 0.1758, 0.3513], ["Pt", "2c", 0, 0, 0.5], ["Pt", "4e", 0.25, 0.25, 0]], "relaxed_in": "r²SCAN", "starting_structure": "a calculated one from the Alexandria database"}, "values": {"plasma_frequency_eV": 3.39, "rms_fermi_velocity_1e5_m_per_s": 2.48, "resistivity_times_mean_free_path_1e-16_ohm_m2": 12.3, "lowest_plasma_frequency_eV": 2.86, "highest_plasma_frequency_eV": 4.15, "resistivity_times_mean_free_path_along_best_axis_1e-16_ohm_m2": 8.66, "resistivity_times_mean_free_path_along_worst_axis_1e-16_ohm_m2": 16.4}, "ground_state": {"method": "r²SCAN", "program": "dft", "energy_above_hull_meV_per_atom": 57, "magnetic_order": "none"}, "notes_on_the_results": {"notes": ["The plasma frequency is 4.15 eV at 5° from a, 3.01 at 5° from the normal to the ab plane and 2.86 along b, with a root mean square of 3.39. On their own k-mesh, these sums have 1.20 states per eV and atom at the Fermi level.", "The resistivity times λ is 8.66 × 10⁻¹⁶ Ω m² at 6° from a, 14.8 at 6° from the normal to the ab plane and 16.4 along b, with a harmonic mean of 12.3."]}, "run_times": {"this_property": ["r²SCAN single point with band energies, 44 runs (13 atoms, 240 k-points): from 15 s (bands at 114 k-points) to 63 s (bands at 665 k-points) on 16 vCPUs, summing to 24 min.", "BoltzTraP2, band interpolation and Boltzmann transport, 4 runs (13 atoms, 11 bands): from 6 s (114 irreducible k-points) to 32 s (2,051 irreducible k-points) on 4 vCPUs (AMD EPYC), summing to 53 s.", "BoltzTraP2, band interpolation and Boltzmann transport, 2 runs (13 atoms, 11 bands): 84 s (5,990 irreducible k-points) and 17 min (16,329 irreducible k-points) on 32 vCPUs.", "Together these used 16 vCPU-hours."]}}